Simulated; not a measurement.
{"formula": "C16H17BrO4", "space_group": "P2_1", "property": "electric field gradients and quadrupole couplings", "method": {"name": "r²SCAN+rVV10", "program": "dft", "known_error": "In our tests on 74 crystals, 83 quadrupole couplings of various elements lay typically 10% from the measured ones, and within 25% four times in five, though small ones can be far off."}, "notes": ["The gradients are for atoms at rest. Vzz is the tensor's principal value of largest size. A coupling is the size of eQVzz/h, for the isotope's tabulated quadrupole moment Q (Stone, IAEA, INDC(NDS)-0833, 2021). A site's number counts its element's sites in the structure's order.", "Our tests had no ²H. Where water or a CH₃, NH₃ or NH₄ group turns, a measured coupling is an average, and can be far smaller.", "The remaining notes are on the crystal's structure and ground state.", "In a crystal of molecules, the gap in r²SCAN+rVV10 was typically 35 to 45% narrower than by G₀W₀ in our tests."], "caution": "Some of these results are doubtful; see the notes after them.", "values": {"sites": {"C1": {"Vzz_1e21_V_per_m2": 3.41, "asymmetry": 0.94}, "C2": {"Vzz_1e21_V_per_m2": 2.91, "asymmetry": 0.05}, "C3": {"Vzz_1e21_V_per_m2": 2.45, "asymmetry": 0.25}, "C4": {"Vzz_1e21_V_per_m2": 3.99, "asymmetry": 0.2}, "C5": {"Vzz_1e21_V_per_m2": -1.45, "asymmetry": 0.81}, "C6": {"Vzz_1e21_V_per_m2": -3.48, "asymmetry": 0.72}, "C7": {"Vzz_1e21_V_per_m2": 2.63, "asymmetry": 0.45}, "C8": {"Vzz_1e21_V_per_m2": 5.12, "asymmetry": 0.13}, "C9": {"Vzz_1e21_V_per_m2": 3.18, "asymmetry": 0.17}, "C10": {"Vzz_1e21_V_per_m2": 2.6, "asymmetry": 0.24}, "C11": {"Vzz_1e21_V_per_m2": -0.62, "asymmetry": 0.49}, "C12": {"Vzz_1e21_V_per_m2": -0.53, "asymmetry": 0.84}, "C13": {"Vzz_1e21_V_per_m2": -4.25, "asymmetry": 0.26}, "C14": {"Vzz_1e21_V_per_m2": 0.55, "asymmetry": 0.39}, "C15": {"Vzz_1e21_V_per_m2": 4.57, "asymmetry": 0.17}, "C16": {"Vzz_1e21_V_per_m2": 1.14, "asymmetry": 0.81}, "H1": {"Vzz_1e21_V_per_m2": 2.92, "asymmetry": 0.07, "isotope": "2H", "quadrupole_coupling_size_MHz": 0.202, "highest_NQR_line_MHz": 0.155}, "H2": {"Vzz_1e21_V_per_m2": 2.86, "asymmetry": 0.06, "isotope": "2H", "quadrupole_coupling_size_MHz": 0.198, "highest_NQR_line_MHz": 0.152}, "H3": {"Vzz_1e21_V_per_m2": 2.62, "asymmetry": 0.03, "isotope": "2H", "quadrupole_coupling_size_MHz": 0.181, "highest_NQR_line_MHz": 0.137}, "H4": {"Vzz_1e21_V_per_m2": 2.67, "asymmetry": 0.06, "isotope": "2H", "quadrupole_coupling_size_MHz": 0.184, "highest_NQR_line_MHz": 0.141}, "H5": {"Vzz_1e21_V_per_m2": 2.76, "asymmetry": 0.04, "isotope": "2H", "quadrupole_coupling_size_MHz": 0.191, "highest_NQR_line_MHz": 0.145}, "H6": {"Vzz_1e21_V_per_m2": 2.78, "asymmetry": 0.03, "isotope": "2H", "quadrupole_coupling_size_MHz": 0.192, "highest_NQR_line_MHz": 0.145}, "H7": {"Vzz_1e21_V_per_m2": 2.68, "asymmetry": 0.07, "isotope": "2H", "quadrupole_coupling_size_MHz": 0.185, "highest_NQR_line_MHz": 0.142}, "H8": {"Vzz_1e21_V_per_m2": 2.71, "asymmetry": 0.08, "isotope": "2H", "quadrupole_coupling_size_MHz": 0.187, "highest_NQR_line_MHz": 0.144}, "H9": {"Vzz_1e21_V_per_m2": 2.8, "asymmetry": 0.02, "isotope": "2H", "quadrupole_coupling_size_MHz": 0.194, "highest_NQR_line_MHz": 0.146}, "H10": {"Vzz_1e21_V_per_m2": 2.79, "asymmetry": 0.04, "isotope": "2H", "quadrupole_coupling_size_MHz": 0.193, "highest_NQR_line_MHz": 0.146}, "H11": {"Vzz_1e21_V_per_m2": 2.91, "asymmetry": 0.05, "isotope": "2H", "quadrupole_coupling_size_MHz": 0.201, "highest_NQR_line_MHz": 0.153}, "H12": {"Vzz_1e21_V_per_m2": 2.83, "asymmetry": 0.02, "isotope": "2H", "quadrupole_coupling_size_MHz": 0.196, "highest_NQR_line_MHz": 0.148}, "H13": {"Vzz_1e21_V_per_m2": 2.79, "asymmetry": 0.03, "isotope": "2H", "quadrupole_coupling_size_MHz": 0.193, "highest_NQR_line_MHz": 0.146}, "H14": {"Vzz_1e21_V_per_m2": 2.76, "asymmetry": 0.03, "isotope": "2H", "quadrupole_coupling_size_MHz": 0.191, "highest_NQR_line_MHz": 0.145}, "H15": {"Vzz_1e21_V_per_m2": 2.84, "asymmetry": 0.03, "isotope": "2H", "quadrupole_coupling_size_MHz": 0.196, "highest_NQR_line_MHz": 0.148}, "H16": {"Vzz_1e21_V_per_m2": 2.79, "asymmetry": 0.02, "isotope": "2H", "quadrupole_coupling_size_MHz": 0.193, "highest_NQR_line_MHz": 0.146}, "H17": {"Vzz_1e21_V_per_m2": 2.72, "asymmetry": 0.03, "isotope": "2H", "quadrupole_coupling_size_MHz": 0.188, "highest_NQR_line_MHz": 0.143}, "O1": {"Vzz_1e21_V_per_m2": -14.8, "asymmetry": 0.05, "isotope": "17O", "quadrupole_coupling_size_MHz": 9.17, "highest_NQR_line_MHz": 2.75}, "O2": {"Vzz_1e21_V_per_m2": 15.1, "asymmetry": 0.41, "isotope": "17O", "quadrupole_coupling_size_MHz": 9.38, "highest_NQR_line_MHz": 2.73}, "O3": {"Vzz_1e21_V_per_m2": 15.9, "asymmetry": 0.64, "isotope": "17O", "quadrupole_coupling_size_MHz": 9.87, "highest_NQR_line_MHz": 2.77}, "O4": {"Vzz_1e21_V_per_m2": -17.1, "asymmetry": 0.08, "isotope": "17O", "quadrupole_coupling_size_MHz": 10.6, "highest_NQR_line_MHz": 3.18}, "Br": {"Vzz_1e21_V_per_m2": 72.7, "asymmetry": 0.05, "Vzz_axis": "towards a neighbouring C", "isotope": "79Br", "quadrupole_coupling_size_MHz": 543, "highest_NQR_line_MHz": 271}}}, "structure": {"cell": {"a": 11.144, "b": 6.892, "c": 11.193, "beta": 117.78}, "sites": [["C", "2a", 0.0316, 0, 0.4236], ["C", "2a", 0.03, 0.6981, 0.9375], ["C", "2a", 0.0312, 0.6767, 0.0614], ["C", "2a", 0.0994, 0.4889, 0.7075], ["C", "2a", 0.1408, 0.6832, 0.787], ["C", "2a", 0.1501, 0.6183, 0.1722], ["C", "2a", 0.1463, 0.6633, 0.9241], ["C", "2a", 0.2668, 0.052, 0.5078], ["C", "2a", 0.264, 0.6036, 0.0367], ["C", "2a", 0.2669, 0.5802, 0.1614], ["C", "2a", 0.2746, 0.7228, 0.7879], ["C", "2a", 0.2929, 0.0536, 0.8903], ["C", "2a", 0.306, 0.571, 0.7302], ["C", "2a", 0.3627, 0.0828, 0.4493], ["C", "2a", 0.35, 0.9029, 0.8331], ["C", "2a", 0.4266, 0.528, 0.7127], ["H", "2a", 0.0602, 0.2028, 0.9299], ["H", "2a", 0.0629, 0.2407, 0.1501], ["H", "2a", 0.0664, 0.7946, 0.73], ["H", "2a", 0.086, 0.3741, 0.7676], ["H", "2a", 0.1896, 0.0886, 0.8137], ["H", "2a", 0.2861, 0.9975, 0.9782], ["H", "2a", 0.2733, 0.1657, 0.5783], ["H", "2a", 0.2828, 0.9124, 0.5587], ["H", "2a", 0.3433, 0.2212, 0.396], ["H", "2a", 0.3562, 0.5745, 0.03], ["H", "2a", 0.3593, 0.5316, 0.2471], ["H", "2a", 0.3557, 0.1836, 0.9177], ["H", "2a", 0.3525, 0.9664, 0.379], ["H", "2a", 0.3978, 0.5173, 0.6051], ["H", "2a", 0.467, 0.0835, 0.5306], ["H", "2a", 0.5023, 0.641, 0.7588], ["H", "2a", 0.4678, 0.3866, 0.758], ["O", "2a", 0.0451, 0.9605, 0.5342], ["O", "2a", 0.1303, 0.054, 0.3956], ["O", "2a", 0.2096, 0.4319, 0.6822], ["O", "2a", 0.4529, 0.9376, 0.822], ["Br", "2a", 0.1481, 0.5752, 0.3395]], "relaxed_in": "r²SCAN+rVV10", "starting_structure": "a measured one from the Crystallography Open Database"}, "ground_state": {"method": "r²SCAN+rVV10", "program": "dft", "energy_above_hull_meV_per_atom": 208, "magnetic_order": "none"}, "notes_on_the_results": {"notes": ["Among the atoms of Br, Vzz lies along 2 different directions.", "By Löwdin's projections, Br's p orbital along the axis of Vzz holds 1.21 electrons, and the two across it 1.94 each on average. These counts move charge from anions to cations, so they compare only between sites with like neighbours, and to about 0.03 electron. In our tests such counts followed large changes of a gradient, but not always those of about 10%.", "Where the asymmetry is near 1, Vzz's sign and axis say little.", "The remaining notes are on the crystal's structure and ground state.", "Its volume ends 9% smaller and its cell's b ends 6% shorter than in the measured structure from which it began. The calculation leaves out thermal and zero-point expansion."]}, "run_times": {"this_property": ["r²SCAN+rVV10 single point with electric field gradients (76 atoms, 48 k-points): 48 s on 16 vCPUs (Intel Xeon).", "r²SCAN+rVV10 single point (76 atoms, 48 k-points): 80 s on 16 vCPUs (Intel Xeon).", "Together these used 34 vCPU-minutes."]}}